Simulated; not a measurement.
{"material": "amorphous Sc₀.₆Sn₀.₄O₁.₇ on GaN", "family": "amorphous insulators on GaN and silicon carbide", "design": {"channel": "GaN", "host": "Sc", "guest": "Sn", "share": 0.4, "nitrogen": 0}, "what": "one periodic stack of amorphous Sc₀.₆Sn₀.₄O₁.₇ and GaN(0001), with two interfaces", "formula": "Ga120Sc24Sn16H18N120O77", "method": "Quenched from the melt with the learned potential PET-MAD, and partly relaxed in r²SCAN with the channel's inner planes held. The barriers use this stack's line-up, HSE06 edges for the channel, and dielectric-dependent PBE0 edges for the vibrating glass. The channel is two mirrored halves, whose backs are capped with hydrogen and face each other across a gap.", "check_against_measurements": {"summary": "Barriers for holes were compared with 18 photoemission values from three groups, mostly of simple oxides on GaN. A change of insulator within one group's values was 0.63 eV off, against 1.03 eV for predicting no change, but among the metal oxides alone it was hardly better than predicting no change. Barriers for electrons failed the same check (1.6 eV off, no better than no change), and oxynitrides, the interface's own dipole and the other properties are unchecked.", "properties": {"barrier for holes": {"bar": "missed, with an error in a change of 0.63 eV, where 0.5 was allowed and predicting no change gives 1.03", "least_change_taken_as_resolved": "0.65 eV"}}, "failed": {"barrier for electrons": "an error in a change of 1.63 eV, against a bar of 0.50 and 1.60 for predicting no change"}}, "known_limit": "Against 12 measured cases on GaN and SiC, ten of this method's conduction edges were within about 0.8 eV, as often high as low. MgO's was about 3 eV too low, and that of an oxide of Al and Ti 1.5 eV too high. So a change in the barrier for electrons between insulators was no better than predicting none.", "caveats": ["By our own rule, a cell is partly crystallised if its cations' strongest Bragg peak is over half a perfect crystal's. Glassy ones have 0.15 to 0.4 of it, and some lie between.", "The hybrid's gaps of these glasses can miss those of real films by about 2 eV either way. Silica's is 9.9 eV against a measured 8.9 (Afanas'ev and Stesmans, 2000), and MgO's barriers on GaN are 2.3 eV for holes and 0.1 for electrons, against a measured 1.2 and 2.8 (Supardan and colleagues, 2019)."], "quench_ps": 13.8, "partly_crystallised": false, "strongest_bragg_peak_of_the_cations": 0.286, "barriers_ev": {"electrons": -0.321, "holes": 1.812}, "r2scan_gap_at_one_k_point_ev": 1.868, "largest_force_left_ev_angstrom": 0.05, "structure_from_learned_potential": {"lattice_angstrom": [[9.567, 5.524, 0.0], [-9.567, 5.524, 0.0], [0.0, 0.0, 46.929]], "sites_fractional": [["Ga", 0.0001, 0.4966, 0.597], ["Ga", 0.1653, 0.8319, 0.5975], ["Ga", 0.0051, 0.0055, 0.6002], ["Ga", 0.1687, 0.3344, 0.5966], ["Ga", 0.3318, 0.6642, 0.5984], ["Ga", 0.3358, 0.1671, 0.596], ["Ga", 0.5029, 0.499, 0.5968], ["Ga", 0.6624, 0.8289, 0.5994], ["Ga", 0.5012, 0.9946, 0.5993], ["Ga", 0.6679, 0.3308, 0.5971], ["Ga", 0.8347, 0.6697, 0.5971], ["Ga", 0.8354, 0.1648, 0.6006], ["N", 0.1659, 0.6661, 0.5841], ["N", 0.3357, 0.9986, 0.5847], ["N", 0.1692, 0.1671, 0.5838], ["N", 0.337, 0.5013, 0.5839], ["N", 0.4982, 0.8302, 0.5842], ["N", 0.5024, 0.3319, 0.5833], ["N", 0.6674, 0.6672, 0.5836], ["N", 0.8332, 0.9966, 0.5863], ["N", 0.6665, 0.1618, 0.5849], ["N", 0.8335, 0.5008, 0.5844], ["N", 0.0022, 0.8377, 0.5842], ["N", 0.9995, 0.329, 0.5834], ["Ga", 0.1668, 0.6666, 0.5427], ["Ga", 0.3342, 0.9994, 0.5429], ["Ga", 0.1663, 0.1662, 0.5425], ["Ga", 0.334, 0.5005, 0.5425], ["Ga", 0.5, 0.833, 0.543], ["Ga", 0.5005, 0.3333, 0.5421], ["Ga", 0.6668, 0.6673, 0.5426], ["Ga", 0.8334, 0.9995, 0.544], ["Ga", 0.6668, 0.1653, 0.5432], ["Ga", 0.8334, 0.5003, 0.5427], ["Ga", 0.0004, 0.8346, 0.5429], ["Ga", 0.9993, 0.332, 0.5425], ["N", 0.0, 0.5, 0.5289], ["N", 0.1667, 0.8333, 0.5289], ["N", 0.0, 0.0, 0.5289], ["N", 0.1667, 0.3333, 0.5289], ["N", 0.3333, 0.6667, 0.5289], ["N", 0.3333, 0.1667, 0.5289], ["N", 0.5, 0.5, 0.5289], ["N", 0.6667, 0.8333, 0.5289], ["N", 0.5, 0.0, 0.5289], ["N", 0.6667, 0.3333, 0.5289], ["N", 0.8333, 0.6667, 0.5289], ["N", 0.8333, 0.1667, 0.5289], ["Ga", 0.0, 0.5, 0.4872], ["Ga", 0.1667, 0.8333, 0.4872], ["Ga", 0.0, 0.0, 0.4872], ["Ga", 0.1667, 0.3333, 0.4872], ["Ga", 0.3333, 0.6667, 0.4872], ["Ga", 0.3333, 0.1667, 0.4872], ["Ga", 0.5, 0.5, 0.4872], ["Ga", 0.6667, 0.8333, 0.4872], ["Ga", 0.5, 0.0, 0.4872], ["Ga", 0.6667, 0.3333, 0.4872], ["Ga", 0.8333, 0.6667, 0.4872], ["Ga", 0.8333, 0.1667, 0.4872], ["N", 0.1667, 0.6667, 0.4735], ["N", 0.3333, 1.0, 0.4735], ["N", 0.1667, 0.1667, 0.4735], ["N", 0.3333, 0.5, 0.4735], ["N", 0.5, 0.8333, 0.4735], ["N", 0.5, 0.3333, 0.4735], ["N", 0.6667, 0.6667, 0.4735], ["N", 0.8333, 1.0, 0.4735], ["N", 0.6667, 0.1667, 0.4735], ["N", 0.8333, 0.5, 0.4735], ["N", 0.0, 0.8333, 0.4735], ["N", 1.0, 0.3333, 0.4735], ["Ga", 0.1667, 0.6667, 0.4318], ["Ga", 0.3333, 1.0, 0.4318], ["Ga", 0.1667, 0.1667, 0.4318], ["Ga", 0.3333, 0.5, 0.4318], ["Ga", 0.5, 0.8333, 0.4318], ["Ga", 0.5, 0.3333, 0.4318], ["Ga", 0.6667, 0.6667, 0.4318], ["Ga", 0.8333, 1.0, 0.4318], ["Ga", 0.6667, 0.1667, 0.4318], ["Ga", 0.8333, 0.5, 0.4318], ["Ga", 0.0, 0.8333, 0.4318], ["Ga", 1.0, 0.3333, 0.4318], ["N", 0.0, 0.5, 0.4182], ["N", 0.1667, 0.8333, 0.4182], ["N", 0.0, 0.0, 0.4182], ["N", 0.1667, 0.3333, 0.4182], ["N", 0.3333, 0.6667, 0.4182], ["N", 0.3333, 0.1667, 0.4182], ["N", 0.5, 0.5, 0.4182], ["N", 0.6667, 0.8333, 0.4182], ["N", 0.5, 0.0, 0.4182], ["N", 0.6667, 0.3333, 0.4182], ["N", 0.8333, 0.6667, 0.4182], ["N", 0.8333, 0.1667, 0.4182], ["Ga", 0.0, 0.5, 0.3765], ["Ga", 0.1667, 0.8333, 0.3765], ["Ga", 0.0, 0.0, 0.3765], ["Ga", 0.1667, 0.3333, 0.3765], ["Ga", 0.3333, 0.6667, 0.3765], ["Ga", 0.3333, 0.1667, 0.3765], ["Ga", 0.5, 0.5, 0.3765], ["Ga", 0.6667, 0.8333, 0.3765], ["Ga", 0.5, 0.0, 0.3765], ["Ga", 0.6667, 0.3333, 0.3765], ["Ga", 0.8333, 0.6667, 0.3765], ["Ga", 0.8333, 0.1667, 0.3765], ["N", 0.1667, 0.6667, 0.3629], ["N", 0.3333, 1.0, 0.3629], ["N", 0.1667, 0.1667, 0.3629], ["N", 0.3333, 0.5, 0.3629], ["N", 0.5, 0.8333, 0.3629], ["N", 0.5, 0.3333, 0.3629], ["N", 0.6667, 0.6667, 0.3629], ["N", 0.8333, 1.0, 0.3629], ["N", 0.6667, 0.1667, 0.3629], ["N", 0.8333, 0.5, 0.3629], ["N", 0.0, 0.8333, 0.3629], ["N", 1.0, 0.3333, 0.3629], ["H", 0.3333, 1.0, 0.3411], ["H", 0.1667, 0.1667, 0.3411], ["H", 0.3333, 0.5, 0.3411], ["H", 0.5, 0.8333, 0.3411], ["H", 0.6667, 0.6667, 0.3411], ["H", 0.6667, 0.1667, 0.3411], ["H", 0.8333, 0.5, 0.3411], ["H", 0.0, 0.8333, 0.3411], ["H", 1.0, 0.3333, 0.3411], ["Ga", 0.0027, 0.5001, 0.9999], ["Ga", 0.1666, 0.8391, 0.0003], ["Ga", 0.0006, 0.0007, 0.0003], ["Ga", 0.166, 0.3306, 0.0002], ["Ga", 0.3344, 0.6644, 0.0008], ["Ga", 0.3346, 0.1683, 0.0021], ["Ga", 0.4992, 0.4947, 0.9993], ["Ga", 0.6637, 0.8314, 0.9992], ["Ga", 0.4979, 0.9998, 0.9999], ["Ga", 0.6678, 0.3352, 0.0005], ["Ga", 0.8325, 0.6696, 0.9974], ["Ga", 0.829, 0.1661, 0.9987], ["N", 0.1685, 0.6695, 0.0129], ["N", 0.3344, 0.0011, 0.0147], ["N", 0.1648, 0.1648, 0.0145], ["N", 0.3344, 0.4987, 0.0138], ["N", 0.5, 0.8326, 0.0136], ["N", 0.5022, 0.3345, 0.0148], ["N", 0.6641, 0.6655, 0.0129], ["N", 0.8308, 0.9989, 0.0123], ["N", 0.6637, 0.166, 0.0139], ["N", 0.8367, 0.5048, 0.0128], ["N", 0.9983, 0.8332, 0.0137], ["N", 0.9973, 0.3302, 0.0136], ["Ga", 0.1668, 0.6671, 0.0549], ["Ga", 0.3338, 0.0, 0.0556], ["Ga", 0.1662, 0.1664, 0.0556], ["Ga", 0.3339, 0.4997, 0.0551], ["Ga", 0.5004, 0.8334, 0.0551], ["Ga", 0.5007, 0.334, 0.0557], ["Ga", 0.6665, 0.6664, 0.0545], ["Ga", 0.8328, 1.0, 0.0546], ["Ga", 0.6663, 0.1665, 0.0551], ["Ga", 0.8342, 0.5014, 0.0546], ["Ga", 0.9994, 0.8329, 0.055], ["Ga", 0.9994, 0.3325, 0.055], ["N", 0.0, 0.5, 0.069], ["N", 0.1667, 0.8333, 0.069], ["N", 0.0, 0.0, 0.069], ["N", 0.1667, 0.3333, 0.069], ["N", 0.3333, 0.6667, 0.069], ["N", 0.3333, 0.1667, 0.069], ["N", 0.5, 0.5, 0.069], ["N", 0.6667, 0.8333, 0.069], ["N", 0.5, 0.0, 0.069], ["N", 0.6667, 0.3333, 0.069], ["N", 0.8333, 0.6667, 0.069], ["N", 0.8333, 0.1667, 0.069], ["Ga", 0.0, 0.5, 0.1107], ["Ga", 0.1667, 0.8333, 0.1107], ["Ga", 0.0, 0.0, 0.1107], ["Ga", 0.1667, 0.3333, 0.1107], ["Ga", 0.3333, 0.6667, 0.1107], ["Ga", 0.3333, 0.1667, 0.1107], ["Ga", 0.5, 0.5, 0.1107], ["Ga", 0.6667, 0.8333, 0.1107], ["Ga", 0.5, 0.0, 0.1107], ["Ga", 0.6667, 0.3333, 0.1107], ["Ga", 0.8333, 0.6667, 0.1107], ["Ga", 0.8333, 0.1667, 0.1107], ["N", 0.1667, 0.6667, 0.1243], ["N", 0.3333, 1.0, 0.1243], ["N", 0.1667, 0.1667, 0.1243], ["N", 0.3333, 0.5, 0.1243], ["N", 0.5, 0.8333, 0.1243], ["N", 0.5, 0.3333, 0.1243], ["N", 0.6667, 0.6667, 0.1243], ["N", 0.8333, 1.0, 0.1243], ["N", 0.6667, 0.1667, 0.1243], ["N", 0.8333, 0.5, 0.1243], ["N", 0.0, 0.8333, 0.1243], ["N", 1.0, 0.3333, 0.1243], ["Ga", 0.1667, 0.6667, 0.166], ["Ga", 0.3333, 1.0, 0.166], ["Ga", 0.1667, 0.1667, 0.166], ["Ga", 0.3333, 0.5, 0.166], ["Ga", 0.5, 0.8333, 0.166], ["Ga", 0.5, 0.3333, 0.166], ["Ga", 0.6667, 0.6667, 0.166], ["Ga", 0.8333, 1.0, 0.166], ["Ga", 0.6667, 0.1667, 0.166], ["Ga", 0.8333, 0.5, 0.166], ["Ga", 0.0, 0.8333, 0.166], ["Ga", 1.0, 0.3333, 0.166], ["N", 0.0, 0.5, 0.1797], ["N", 0.1667, 0.8333, 0.1797], ["N", 0.0, 0.0, 0.1797], ["N", 0.1667, 0.3333, 0.1797], ["N", 0.3333, 0.6667, 0.1797], ["N", 0.3333, 0.1667, 0.1797], ["N", 0.5, 0.5, 0.1797], ["N", 0.6667, 0.8333, 0.1797], ["N", 0.5, 0.0, 0.1797], ["N", 0.6667, 0.3333, 0.1797], ["N", 0.8333, 0.6667, 0.1797], ["N", 0.8333, 0.1667, 0.1797], ["Ga", 0.0, 0.5, 0.2214], ["Ga", 0.1667, 0.8333, 0.2214], ["Ga", 0.0, 0.0, 0.2214], ["Ga", 0.1667, 0.3333, 0.2214], ["Ga", 0.3333, 0.6667, 0.2214], ["Ga", 0.3333, 0.1667, 0.2214], ["Ga", 0.5, 0.5, 0.2214], ["Ga", 0.6667, 0.8333, 0.2214], ["Ga", 0.5, 0.0, 0.2214], ["Ga", 0.6667, 0.3333, 0.2214], ["Ga", 0.8333, 0.6667, 0.2214], ["Ga", 0.8333, 0.1667, 0.2214], ["N", 0.1667, 0.6667, 0.235], ["N", 0.3333, 1.0, 0.235], ["N", 0.1667, 0.1667, 0.235], ["N", 0.3333, 0.5, 0.235], ["N", 0.5, 0.8333, 0.235], ["N", 0.5, 0.3333, 0.235], ["N", 0.6667, 0.6667, 0.235], ["N", 0.8333, 1.0, 0.235], ["N", 0.6667, 0.1667, 0.235], ["N", 0.8333, 0.5, 0.235], ["N", 0.0, 0.8333, 0.235], ["N", 1.0, 0.3333, 0.235], ["H", 0.3333, 1.0, 0.2567], ["H", 0.1667, 0.1667, 0.2567], ["H", 0.3333, 0.5, 0.2567], ["H", 0.5, 0.8333, 0.2567], ["H", 0.6667, 0.6667, 0.2567], ["H", 0.6667, 0.1667, 0.2567], ["H", 0.8333, 0.5, 0.2567], ["H", 0.0, 0.8333, 0.2567], ["H", 1.0, 0.3333, 0.2567], ["O", 0.8621, 0.8017, 0.9], ["Sn", 0.77, 0.8603, 0.7203], ["Sn", 0.2576, 0.3691, 0.8372], ["Sn", 0.0455, 0.935, 0.8771], ["Sc", 0.9965, 0.8462, 0.6626], ["O", 0.4698, 0.9532, 0.6389], ["O", 0.7261, 0.4383, 0.838], ["O", 0.7745, 0.6728, 0.787], ["O", 0.7855, 0.9961, 0.9087], ["O", 0.5137, 0.6468, 0.6852], ["O", 0.1838, 0.3447, 0.6352], ["Sc", 0.3495, 0.478, 0.7052], ["O", 0.3293, 0.51, 0.911], ["O", 0.5918, 0.4235, 0.899], ["Sn", 0.9647, 0.758, 0.7608], ["Sc", 0.0496, 0.6612, 0.8914], ["Sc", 0.7115, 0.3459, 0.8815], ["O", 0.15, 0.3335, 0.6894], ["O", 0.5969, 0.8933, 0.8462], ["Sn", 0.9609, 0.168, 0.8873], ["O", 0.0877, 0.093, 0.9044], ["O", 0.6563, 0.8284, 0.9571], ["O", 0.3145, 0.8788, 0.6933], ["O", 0.3759, 0.5772, 0.8476], ["O", 0.2207, 0.9899, 0.8528], ["Sc", 0.4419, 0.7641, 0.6654], ["O", 0.6713, 0.9641, 0.7149], ["O", 0.3389, 0.6584, 0.9602], ["O", 0.9868, 0.3116, 0.9161], ["O", 0.9937, 0.4719, 0.6352], ["O", 0.6193, 0.1442, 0.8031], ["Sn", 0.1822, 0.2056, 0.6633], ["O", 0.9979, 0.723, 0.6926], ["Sc", 0.6064, 0.1031, 0.7092], ["O", 0.0173, 0.7403, 0.8019], ["O", 0.2125, 0.3169, 0.7974], ["O", 0.3436, 0.183, 0.9635], ["O", 0.4325, 0.8855, 0.9047], ["O", 0.6115, 0.7876, 0.6373], ["O", 0.9351, 0.9096, 0.745], ["Sc", 0.8354, 0.348, 0.9385], ["O", 0.11, 0.319, 0.8633], ["Sn", 0.3298, 0.9938, 0.6571], ["Sc", 0.6434, 0.0326, 0.933], ["Sc", 0.1941, 0.0459, 0.938], ["O", 0.2764, 0.6194, 0.6944], ["O", 0.939, 0.5867, 0.7424], ["O", 0.7922, 0.1629, 0.9603], ["Sn", 0.1583, 0.4578, 0.9368], ["O", 0.2153, 0.7111, 0.8603], ["O", 0.8285, 0.6962, 0.9591], ["Sn", 0.8261, 0.6414, 0.8265], ["Sn", 0.5797, 0.5947, 0.7689], ["O", 0.7433, 0.2914, 0.6992], ["O", 0.4223, 0.3522, 0.8475], ["Sc", 0.5097, 0.3133, 0.9377], ["O", 0.6898, 0.6754, 0.8491], ["O", 0.3705, 0.1418, 0.9123], ["O", 0.4744, 0.1457, 0.6837], ["O", 0.9812, 0.7377, 0.8563], ["Sc", 0.8425, 0.512, 0.7053], ["Sn", 0.2807, 0.0191, 0.7205], ["Sc", 0.4913, 0.6299, 0.9391], ["Sn", 0.3324, 0.2819, 0.7712], ["O", 0.3751, 0.3338, 0.6826], ["O", 0.1546, 0.8732, 0.9051], ["O", 0.1817, 0.3317, 0.962], ["O", 0.1585, 0.8494, 0.6369], ["O", 0.5376, 0.4896, 0.635], ["O", 0.3047, 0.6444, 0.6374], ["O", 0.0137, 0.4859, 0.9607], ["Sc", 0.1464, 0.4841, 0.6619], ["O", 0.82, 0.8342, 0.6816], ["O", 0.5269, 0.4131, 0.7891], ["O", 0.1702, 0.8452, 0.7445], ["O", 0.2485, 0.1611, 0.7385], ["O", 0.9992, 0.4911, 0.6891], ["O", 0.841, 0.7079, 0.6356], ["Sc", 0.1784, 0.817, 0.8306], ["O", 0.3504, 0.1733, 0.6365], ["O", 0.4828, 0.9677, 0.961], ["O", 0.4662, 0.0674, 0.7408], ["O", 0.6688, 0.3159, 0.6367], ["Sc", 0.3057, 0.8182, 0.9411], ["O", 0.8317, 0.1708, 0.6391], ["Sn", 0.8405, 0.8599, 0.9391], ["O", 0.1827, 0.0292, 0.6833], ["Sc", 0.5335, 0.5258, 0.8742], ["O", 0.0063, 0.0043, 0.9602], ["O", 0.5208, 0.7154, 0.7869], ["O", 0.8805, 0.4842, 0.9014], ["Sc", 0.3699, 0.0185, 0.8846], ["O", 0.6647, 0.2062, 0.9137], ["Sc", 0.7282, 0.8472, 0.874], ["Sn", 0.6677, 0.6632, 0.6596], ["O", 0.5055, 0.4853, 0.9594], ["O", 0.3962, 0.4607, 0.747], ["O", 0.8208, 0.2135, 0.8641], ["Sc", 0.4463, 0.7454, 0.8203], ["O", 0.56, 0.7026, 0.8971], ["O", 0.6789, 0.6635, 0.7328], ["O", 0.9202, 0.0005, 0.8579], ["O", 0.3686, 0.145, 0.7954], ["Sc", 0.4401, 0.0247, 0.7823], ["Sc", 0.1374, 0.684, 0.7099], ["Sc", 0.3479, 0.6778, 0.8862], ["O", 0.5357, 0.1581, 0.8573], ["Sc", 0.8349, 0.3226, 0.6585], ["O", 0.0406, 0.0345, 0.6396], ["Sc", 0.5306, 0.2881, 0.8225], ["Sn", 0.5304, 0.3335, 0.6616], ["O", 0.1858, 0.874, 0.9615], ["Sn", 0.662, 0.0938, 0.8405], ["O", 0.684, 0.5065, 0.6815], ["O", 0.3525, 0.8538, 0.8076], ["O", 0.6748, 0.3483, 0.9615], ["O", 0.1876, 0.6363, 0.9151]]}, "structure_after_r2scan": {"lattice_angstrom": [[9.567, 5.524, 0.0], [-9.567, 5.524, 0.0], [0.0, 0.0, 46.929]], "sites_fractional": [["Ga", 0.9983, 0.4955, 0.597], ["Ga", 0.1637, 0.8314, 0.5975], ["Ga", 0.0033, 0.0048, 0.6], ["Ga", 0.1671, 0.3336, 0.5963], ["Ga", 0.3298, 0.6629, 0.598], ["Ga", 0.334, 0.1667, 0.5959], ["Ga", 0.5016, 0.4983, 0.5966], ["Ga", 0.6608, 0.8282, 0.5992], ["Ga", 0.4993, 0.9937, 0.5992], ["Ga", 0.6661, 0.3299, 0.597], ["Ga", 0.8333, 0.6693, 0.5971], ["Ga", 0.8336, 0.1644, 0.6005], ["N", 0.1642, 0.6655, 0.5843], ["N", 0.3342, 0.9982, 0.5848], ["N", 0.1676, 0.1663, 0.5838], ["N", 0.3357, 0.5003, 0.5838], ["N", 0.4967, 0.8297, 0.5843], ["N", 0.5007, 0.3311, 0.5834], ["N", 0.6661, 0.6666, 0.5837], ["N", 0.8317, 0.9962, 0.5864], ["N", 0.6648, 0.1612, 0.585], ["N", 0.8319, 0.5002, 0.5845], ["N", 0.0007, 0.8372, 0.5844], ["N", 0.998, 0.3285, 0.5835], ["Ga", 0.1665, 0.6666, 0.5427], ["Ga", 0.3341, 0.9995, 0.5428], ["Ga", 0.1661, 0.1662, 0.5424], ["Ga", 0.3338, 0.5004, 0.5424], ["Ga", 0.4998, 0.833, 0.5429], ["Ga", 0.5004, 0.3333, 0.5421], ["Ga", 0.6668, 0.6673, 0.5425], ["Ga", 0.8332, 0.9996, 0.5439], ["Ga", 0.6666, 0.1652, 0.5432], ["Ga", 0.8333, 0.5004, 0.5427], ["Ga", 0.0002, 0.8346, 0.5428], ["Ga", 0.9991, 0.332, 0.5425], ["N", 0.0, 0.5, 0.5289], ["N", 0.1667, 0.8333, 0.5289], ["N", 0.0, 0.0, 0.5289], ["N", 0.1667, 0.3333, 0.5289], ["N", 0.3333, 0.6667, 0.5289], ["N", 0.3333, 0.1667, 0.5289], ["N", 0.5, 0.5, 0.5289], ["N", 0.6667, 0.8333, 0.5289], ["N", 0.5, 0.0, 0.5289], ["N", 0.6667, 0.3333, 0.5289], ["N", 0.8333, 0.6667, 0.5289], ["N", 0.8333, 0.1667, 0.5289], ["Ga", 0.0, 0.5, 0.4872], ["Ga", 0.1667, 0.8333, 0.4872], ["Ga", 0.0, 0.0, 0.4872], ["Ga", 0.1667, 0.3333, 0.4872], ["Ga", 0.3333, 0.6667, 0.4872], ["Ga", 0.3333, 0.1667, 0.4872], ["Ga", 0.5, 0.5, 0.4872], ["Ga", 0.6667, 0.8333, 0.4872], ["Ga", 0.5, 0.0, 0.4872], ["Ga", 0.6667, 0.3333, 0.4872], ["Ga", 0.8333, 0.6667, 0.4872], ["Ga", 0.8333, 0.1667, 0.4872], ["N", 0.1667, 0.6667, 0.4735], ["N", 0.3333, 1.0, 0.4735], ["N", 0.1667, 0.1667, 0.4735], ["N", 0.3333, 0.5, 0.4735], ["N", 0.5, 0.8333, 0.4735], ["N", 0.5, 0.3333, 0.4735], ["N", 0.6667, 0.6667, 0.4735], ["N", 0.8333, 1.0, 0.4735], ["N", 0.6667, 0.1667, 0.4735], ["N", 0.8333, 0.5, 0.4735], ["N", 0.0, 0.8333, 0.4735], ["N", 1.0, 0.3333, 0.4735], ["Ga", 0.1667, 0.6667, 0.4318], ["Ga", 0.3333, 1.0, 0.4318], ["Ga", 0.1667, 0.1667, 0.4318], ["Ga", 0.3333, 0.5, 0.4318], ["Ga", 0.5, 0.8333, 0.4318], ["Ga", 0.5, 0.3333, 0.4318], ["Ga", 0.6667, 0.6667, 0.4318], ["Ga", 0.8333, 1.0, 0.4318], ["Ga", 0.6667, 0.1667, 0.4318], ["Ga", 0.8333, 0.5, 0.4318], ["Ga", 0.0, 0.8333, 0.4318], ["Ga", 1.0, 0.3333, 0.4318], ["N", 0.0, 0.5, 0.4182], ["N", 0.1667, 0.8333, 0.4182], ["N", 0.0, 0.0, 0.4182], ["N", 0.1667, 0.3333, 0.4182], ["N", 0.3333, 0.6667, 0.4182], ["N", 0.3333, 0.1667, 0.4182], ["N", 0.5, 0.5, 0.4182], ["N", 0.6667, 0.8333, 0.4182], ["N", 0.5, 0.0, 0.4182], ["N", 0.6667, 0.3333, 0.4182], ["N", 0.8333, 0.6667, 0.4182], ["N", 0.8333, 0.1667, 0.4182], ["Ga", 0.0, 0.5, 0.3765], ["Ga", 0.1667, 0.8333, 0.3765], ["Ga", 0.0, 0.0, 0.3765], ["Ga", 0.1667, 0.3333, 0.3765], ["Ga", 0.3333, 0.6667, 0.3765], ["Ga", 0.3333, 0.1667, 0.3765], ["Ga", 0.5, 0.5, 0.3765], ["Ga", 0.6667, 0.8333, 0.3765], ["Ga", 0.5, 0.0, 0.3765], ["Ga", 0.6667, 0.3333, 0.3765], ["Ga", 0.8333, 0.6667, 0.3765], ["Ga", 0.8333, 0.1667, 0.3765], ["N", 0.1667, 0.6667, 0.3629], ["N", 0.3333, 1.0, 0.3629], ["N", 0.1667, 0.1667, 0.3629], ["N", 0.3333, 0.5, 0.3629], ["N", 0.5, 0.8333, 0.3629], ["N", 0.5, 0.3333, 0.3629], ["N", 0.6667, 0.6667, 0.3629], ["N", 0.8333, 1.0, 0.3629], ["N", 0.6667, 0.1667, 0.3629], ["N", 0.8333, 0.5, 0.3629], ["N", 0.0, 0.8333, 0.3629], ["N", 1.0, 0.3333, 0.3629], ["H", 0.3333, 1.0, 0.3411], ["H", 0.1667, 0.1667, 0.3411], ["H", 0.3333, 0.5, 0.3411], ["H", 0.5, 0.8333, 0.3411], ["H", 0.6667, 0.6667, 0.3411], ["H", 0.6667, 0.1667, 0.3411], ["H", 0.8333, 0.5, 0.3411], ["H", 0.0, 0.8333, 0.3411], ["H", 1.0, 0.3333, 0.3411], ["Ga", 0.0037, 0.5017, 0.9999], ["Ga", 0.1674, 0.8412, 0.0004], ["Ga", 0.0015, 0.0028, 0.0003], ["Ga", 0.1671, 0.3324, 0.0001], ["Ga", 0.3354, 0.6662, 0.0009], ["Ga", 0.3358, 0.1702, 0.0023], ["Ga", 0.5003, 0.4969, 0.9995], ["Ga", 0.6648, 0.8334, 0.9994], ["Ga", 0.4988, 0.0012, 0.0002], ["Ga", 0.6692, 0.3372, 0.0006], ["Ga", 0.8337, 0.6719, 0.9976], ["Ga", 0.8298, 0.168, 0.9988], ["N", 0.1695, 0.6714, 0.0127], ["N", 0.3355, 0.0029, 0.0147], ["N", 0.166, 0.1668, 0.0144], ["N", 0.3353, 0.5004, 0.0138], ["N", 0.5012, 0.8342, 0.0136], ["N", 0.5036, 0.3366, 0.0146], ["N", 0.6653, 0.6676, 0.0129], ["N", 0.8318, 0.0008, 0.0123], ["N", 0.6648, 0.1678, 0.0138], ["N", 0.8381, 0.5067, 0.0126], ["N", 0.9993, 0.8354, 0.0137], ["N", 0.9984, 0.3319, 0.0135], ["Ga", 0.1669, 0.6674, 0.055], ["Ga", 0.3339, 0.0003, 0.0557], ["Ga", 0.1662, 0.1666, 0.0556], ["Ga", 0.3339, 0.4998, 0.0553], ["Ga", 0.5006, 0.8336, 0.0553], ["Ga", 0.5009, 0.3342, 0.0557], ["Ga", 0.6666, 0.6667, 0.0547], ["Ga", 0.833, 0.0003, 0.0547], ["Ga", 0.6663, 0.1667, 0.0552], ["Ga", 0.8342, 0.5017, 0.0546], ["Ga", 0.9995, 0.8331, 0.0551], ["Ga", 0.9995, 0.3327, 0.055], ["N", 0.0, 0.5, 0.069], ["N", 0.1667, 0.8333, 0.069], ["N", 0.0, 0.0, 0.069], ["N", 0.1667, 0.3333, 0.069], ["N", 0.3333, 0.6667, 0.069], ["N", 0.3333, 0.1667, 0.069], ["N", 0.5, 0.5, 0.069], ["N", 0.6667, 0.8333, 0.069], ["N", 0.5, 0.0, 0.069], ["N", 0.6667, 0.3333, 0.069], ["N", 0.8333, 0.6667, 0.069], ["N", 0.8333, 0.1667, 0.069], ["Ga", 0.0, 0.5, 0.1107], ["Ga", 0.1667, 0.8333, 0.1107], ["Ga", 0.0, 0.0, 0.1107], ["Ga", 0.1667, 0.3333, 0.1107], ["Ga", 0.3333, 0.6667, 0.1107], ["Ga", 0.3333, 0.1667, 0.1107], ["Ga", 0.5, 0.5, 0.1107], ["Ga", 0.6667, 0.8333, 0.1107], ["Ga", 0.5, 0.0, 0.1107], ["Ga", 0.6667, 0.3333, 0.1107], ["Ga", 0.8333, 0.6667, 0.1107], ["Ga", 0.8333, 0.1667, 0.1107], ["N", 0.1667, 0.6667, 0.1243], ["N", 0.3333, 1.0, 0.1243], ["N", 0.1667, 0.1667, 0.1243], ["N", 0.3333, 0.5, 0.1243], ["N", 0.5, 0.8333, 0.1243], ["N", 0.5, 0.3333, 0.1243], ["N", 0.6667, 0.6667, 0.1243], ["N", 0.8333, 1.0, 0.1243], ["N", 0.6667, 0.1667, 0.1243], ["N", 0.8333, 0.5, 0.1243], ["N", 0.0, 0.8333, 0.1243], ["N", 1.0, 0.3333, 0.1243], ["Ga", 0.1667, 0.6667, 0.166], ["Ga", 0.3333, 1.0, 0.166], ["Ga", 0.1667, 0.1667, 0.166], ["Ga", 0.3333, 0.5, 0.166], ["Ga", 0.5, 0.8333, 0.166], ["Ga", 0.5, 0.3333, 0.166], ["Ga", 0.6667, 0.6667, 0.166], ["Ga", 0.8333, 1.0, 0.166], ["Ga", 0.6667, 0.1667, 0.166], ["Ga", 0.8333, 0.5, 0.166], ["Ga", 0.0, 0.8333, 0.166], ["Ga", 1.0, 0.3333, 0.166], ["N", 0.0, 0.5, 0.1797], ["N", 0.1667, 0.8333, 0.1797], ["N", 0.0, 0.0, 0.1797], ["N", 0.1667, 0.3333, 0.1797], ["N", 0.3333, 0.6667, 0.1797], ["N", 0.3333, 0.1667, 0.1797], ["N", 0.5, 0.5, 0.1797], ["N", 0.6667, 0.8333, 0.1797], ["N", 0.5, 0.0, 0.1797], ["N", 0.6667, 0.3333, 0.1797], ["N", 0.8333, 0.6667, 0.1797], ["N", 0.8333, 0.1667, 0.1797], ["Ga", 0.0, 0.5, 0.2214], ["Ga", 0.1667, 0.8333, 0.2214], ["Ga", 0.0, 0.0, 0.2214], ["Ga", 0.1667, 0.3333, 0.2214], ["Ga", 0.3333, 0.6667, 0.2214], ["Ga", 0.3333, 0.1667, 0.2214], ["Ga", 0.5, 0.5, 0.2214], ["Ga", 0.6667, 0.8333, 0.2214], ["Ga", 0.5, 0.0, 0.2214], ["Ga", 0.6667, 0.3333, 0.2214], ["Ga", 0.8333, 0.6667, 0.2214], ["Ga", 0.8333, 0.1667, 0.2214], ["N", 0.1667, 0.6667, 0.235], ["N", 0.3333, 1.0, 0.235], ["N", 0.1667, 0.1667, 0.235], ["N", 0.3333, 0.5, 0.235], ["N", 0.5, 0.8333, 0.235], ["N", 0.5, 0.3333, 0.235], ["N", 0.6667, 0.6667, 0.235], ["N", 0.8333, 1.0, 0.235], ["N", 0.6667, 0.1667, 0.235], ["N", 0.8333, 0.5, 0.235], ["N", 0.0, 0.8333, 0.235], ["N", 1.0, 0.3333, 0.235], ["H", 0.3333, 1.0, 0.2567], ["H", 0.1667, 0.1667, 0.2567], ["H", 0.3333, 0.5, 0.2567], ["H", 0.5, 0.8333, 0.2567], ["H", 0.6667, 0.6667, 0.2567], ["H", 0.6667, 0.1667, 0.2567], ["H", 0.8333, 0.5, 0.2567], ["H", 0.0, 0.8333, 0.2567], ["H", 1.0, 0.3333, 0.2567], ["O", 0.8635, 0.8043, 0.9002], ["Sn", 0.7657, 0.8579, 0.7206], ["Sn", 0.256, 0.3692, 0.8374], ["Sn", 0.0452, 0.9365, 0.8771], ["Sc", 0.9943, 0.8462, 0.6626], ["O", 0.4659, 0.9513, 0.639], ["O", 0.7222, 0.4365, 0.8379], ["O", 0.7701, 0.6661, 0.787], ["O", 0.7856, 0.997, 0.9087], ["O", 0.5118, 0.6459, 0.6851], ["O", 0.1809, 0.3433, 0.6351], ["Sc", 0.3466, 0.4785, 0.7051], ["O", 0.3307, 0.5128, 0.911], ["O", 0.5889, 0.423, 0.8991], ["Sn", 0.9634, 0.7572, 0.7609], ["Sc", 0.0491, 0.6625, 0.8915], ["Sc", 0.7094, 0.3461, 0.8816], ["O", 0.1461, 0.332, 0.6892], ["O", 0.5927, 0.8922, 0.8463], ["Sn", 0.96, 0.1681, 0.8872], ["O", 0.0893, 0.096, 0.904], ["O", 0.6573, 0.8308, 0.9572], ["O", 0.3099, 0.8802, 0.6936], ["O", 0.3743, 0.5772, 0.848], ["O", 0.2195, 0.9907, 0.8528], ["Sc", 0.4408, 0.7631, 0.6645], ["O", 0.6676, 0.9627, 0.7158], ["O", 0.3403, 0.6609, 0.9602], ["O", 0.988, 0.3126, 0.9159], ["O", 0.9899, 0.471, 0.6353], ["O", 0.6097, 0.1407, 0.8033], ["Sn", 0.1802, 0.2053, 0.6629], ["O", 0.9963, 0.7239, 0.6932], ["Sc", 0.6048, 0.1036, 0.7092], ["O", 0.014, 0.7391, 0.802], ["O", 0.2099, 0.3176, 0.7978], ["O", 0.3442, 0.1851, 0.9637], ["O", 0.4333, 0.8862, 0.9049], ["O", 0.61, 0.7868, 0.6373], ["O", 0.9294, 0.9062, 0.7456], ["Sc", 0.8364, 0.3492, 0.9384], ["O", 0.1065, 0.3197, 0.8629], ["Sn", 0.3278, 0.994, 0.657], ["Sc", 0.6434, 0.0334, 0.9331], ["Sc", 0.1946, 0.0487, 0.9382], ["O", 0.2746, 0.6194, 0.6941], ["O", 0.9407, 0.5873, 0.7425], ["O", 0.7928, 0.1642, 0.9602], ["Sn", 0.1588, 0.4586, 0.9367], ["O", 0.2191, 0.7175, 0.8606], ["O", 0.8308, 0.7004, 0.9593], ["Sn", 0.8238, 0.6395, 0.8265], ["Sn", 0.5756, 0.5906, 0.769], ["O", 0.7423, 0.2911, 0.6996], ["O", 0.4201, 0.3519, 0.8477], ["Sc", 0.5099, 0.3145, 0.938], ["O", 0.6898, 0.675, 0.8494], ["O", 0.3716, 0.1407, 0.9127], ["O", 0.4732, 0.1467, 0.6835], ["O", 0.9797, 0.7368, 0.8562], ["Sc", 0.8408, 0.5119, 0.7055], ["Sn", 0.2781, 0.0196, 0.7203], ["Sc", 0.4924, 0.6324, 0.9393], ["Sn", 0.3266, 0.2801, 0.7713], ["O", 0.3719, 0.3329, 0.6827], ["O", 0.1545, 0.8748, 0.905], ["O", 0.183, 0.334, 0.9619], ["O", 0.157, 0.8496, 0.6371], ["O", 0.5344, 0.4887, 0.6351], ["O", 0.3023, 0.6423, 0.637], ["O", 0.0147, 0.4867, 0.9606], ["Sc", 0.1438, 0.4836, 0.6615], ["O", 0.8169, 0.8326, 0.6821], ["O", 0.5228, 0.4079, 0.7884], ["O", 0.1702, 0.8505, 0.7456], ["O", 0.2462, 0.1612, 0.7384], ["O", 0.9981, 0.4924, 0.6895], ["O", 0.8391, 0.708, 0.6357], ["Sc", 0.176, 0.8181, 0.8305], ["O", 0.3471, 0.173, 0.6366], ["O", 0.4832, 0.9692, 0.9612], ["O", 0.4642, 0.0702, 0.7405], ["O", 0.6649, 0.3148, 0.6367], ["Sc", 0.3066, 0.8196, 0.9415], ["O", 0.8284, 0.1702, 0.6391], ["Sn", 0.8412, 0.8621, 0.9391], ["O", 0.1794, 0.0295, 0.6836], ["Sc", 0.5315, 0.5261, 0.8745], ["O", 0.0067, 0.007, 0.9601], ["O", 0.5167, 0.7105, 0.7874], ["O", 0.8801, 0.4843, 0.9012], ["Sc", 0.3667, 0.0162, 0.8849], ["O", 0.6664, 0.2078, 0.9136], ["Sc", 0.7273, 0.8476, 0.8738], ["Sn", 0.6655, 0.6619, 0.6594], ["O", 0.5063, 0.4877, 0.9595], ["O", 0.3914, 0.4593, 0.7472], ["O", 0.8169, 0.2095, 0.8638], ["Sc", 0.4406, 0.7436, 0.8201], ["O", 0.5611, 0.7045, 0.8971], ["O", 0.6742, 0.6611, 0.733], ["O", 0.9202, 0.001, 0.8578], ["O", 0.3604, 0.1416, 0.7955], ["Sc", 0.4307, 0.0212, 0.7818], ["Sc", 0.1359, 0.6835, 0.7099], ["Sc", 0.3498, 0.6821, 0.8863], ["O", 0.5334, 0.1571, 0.8575], ["Sc", 0.8308, 0.3217, 0.6583], ["O", 0.0377, 0.0337, 0.6397], ["Sc", 0.5261, 0.2846, 0.8224], ["Sn", 0.5272, 0.3336, 0.6614], ["O", 0.1867, 0.8764, 0.9615], ["Sn", 0.6584, 0.0927, 0.8402], ["O", 0.6821, 0.5051, 0.6815], ["O", 0.3481, 0.8525, 0.8073], ["O", 0.676, 0.3499, 0.9615], ["O", 0.1877, 0.6376, 0.915]]}, "definitions": "The barrier for holes is the channel's valence edge less the insulator's, and that for electrons is the insulator's conduction edge less the channel's. By our own rule, the glass's valence edge passes over one filled level for every 20 anions, which in oxides usually puts it 0.2 to 0.7 eV under the highest, and with nitrogen can put it further. Its conduction edge passes over up to as many empty levels that are spread over fewer than ten atoms.", "run_times": ["r²SCAN and HSE06 on the channel's crystal (4 atoms): 11 s on 16 vCPUs (Intel Xeon).", "melt, quench and vibrations of the glass with PET-MAD, 6 runs (108 atoms): 2,103 to 2,204 s each on 4 vCPUs (AMD EPYC).", "r²SCAN relaxation of the glass in the DFT code, 6 runs (108 atoms): 97 to 537 s each on 16 vCPUs (AMD EPYC).", "levels of the glass in the DFT code, once with HSE06 and twice with dielectric-dependent PBE0, 6 runs (108 atoms): 332 to 601 s each on 16 vCPUs (AMD EPYC, Intel Xeon).", "melt and quench of the insulator on the channel with PET-MAD, 10 runs (285 atoms): 939 to 1,798 s each on 16 vCPUs (AMD EPYC, Intel Xeon).", "r²SCAN relaxation of the stack in the DFT code, 10 runs (375 atoms): 354 to 692 s each on 16 vCPUs (AMD EPYC, Intel Xeon)."]}